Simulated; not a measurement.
{"formula": "Ca3TeO4Br2", "space_group": "Amm2", "property": "refractive index and optical absorption", "method": {"name": "r²SCAN by independent particles, moved to HSE06's gap, without excitons, local fields, phonons or spin–orbit coupling", "program": "dft", "known_error": "In our tests on 54 crystals with direct gaps over 1.2 eV, it missed the refractive index measured below the gap by 3% on average, while Abbe numbers were about a quarter too high, and absorption near the edge was often only half the measured."}, "notes": ["Local fields, which are strong in a molecule or a molecular ion, would lower the index most along its bonds, and can halve the birefringence. If p, d or f levels of Te form a band edge, spin–orbit coupling mixes them, which can brighten a weak or forbidden transition, though not one that parity forbids, and can shrink the spread between polarisations.", "The remaining notes are on the crystal's structure and ground state.", "The gap in r²SCAN is typically 20 to 30% too narrow, by our tests."], "structure": {"cell": {"a": 5.499, "b": 5.511, "c": 12.599}, "sites": [["Ca", "2a", 0, 0, 0], ["Ca", "2a", 0, 0, 0.325], ["Ca", "2b", 0.5, 0, 0.504], ["Te", "2b", 0.5, 0, 0.8449], ["Br", "2a", 0, 0, 0.637], ["Br", "2b", 0.5, 0, 0.1494], ["O", "8f", 0.2655, 0.2346, 0.9059]], "relaxed_in": "r²SCAN", "starting_structure": "a calculated one, made by putting other elements into a structure from the Materials Project or the Crystallography Open Database and relaxing it with the learned potential PET-OMat"}, "values": {"refractive_index_at_long_wavelengths": 1.89, "electronic_permittivity": 3.56, "refractive_index_at_589_nm": 1.92, "refractive_index_at_589_nm_by_polarisation": {"along a": 1.96, "along b": 1.96, "along c": 1.85}, "birefringence_at_long_wavelengths": 0.109, "birefringence_at_589_nm": 0.117, "abbe_number": 34, "onset_of_direct_absorption_at_1_per_μm_eV": 5.47, "onset_above_band_gap_eV": 0.78, "onset_of_direct_absorption_at_10_per_μm_eV": 5.67, "direct_absorption_at_589_nm_per_μm": 0, "efficiency_of_an_ideal_solar_cell_0.5_μm_thick_by_direct_absorption_percent": 0.0}, "ground_state": {"method": "r²SCAN", "program": "dft", "energy_above_hull_meV_per_atom": 0, "magnetic_order": "none"}, "notes_on_the_results": {"notes": ["Every transition is moved up by 0.91 eV, which makes the least direct gap 5.16 eV, as in HSE06. The band gap in HSE06 is 4.69 eV, and without phonons nothing is absorbed between the two.", "The transition across r²SCAN's least direct gap, at Γ, is forbidden or nearly so: its Kane energy 2|p|²/m is under 0.01 eV. The first transition at that point whose mean Kane energy is 1 eV or more lies 0.45 eV higher.", "Direct absorption that is under 1 per μm, but can still matter in a thick piece, begins at the least direct gap of 5.16 eV.", "Some polarisation reaches 1 per μm at 5.44 eV, and at 5.59 eV all of them do, a spread of 0.14 eV. By axis, it is first reached at 5.59 eV along a, 5.56 eV along b and 5.44 eV along c.", "Up to 12 eV, the mean ε₂, smoothed by 0.1 eV, has 5 peaks, of which the lowest in energy and the most prominent are 2.7 at 6.1 eV, 5.5 at 6.9 eV, 5.6 at 8.0 eV and 5.6 at 8.9 eV.", "The onsets share the error of HSE06's gap. In our tests on crystals other than halides to which it gave 4 to 6 eV, HSE06 missed 14 measured band gaps by 0.4 eV on average, nearly always too narrow, and 28 edges of absorption by as much, either way."]}, "run_times": {"this_property": ["HSE06 single point with band energies (10 atoms, 36 k-points, bands at 4 k-points): 17 s on 16 vCPUs (Intel Xeon).", "r²SCAN single point with independent-particle optics (10 atoms, 96 k-points, 48-point k-mesh for the optics, 95 bands, k·p interpolation between the k-points): 45 s on 4 vCPUs (Intel Xeon).", "r²SCAN single point with independent-particle optics (10 atoms, 96 k-points, 1 k-point for the optics, 36 empty bands): 22 s on 4 vCPUs (Intel Xeon).", "Together these used 9.0 vCPU-minutes."]}}